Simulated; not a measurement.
{"formula": "CoNi4Pt7", "space_group": "P-1", "property": "relaxed structure and formation energy", "method": {"name": "r²SCAN", "program": "dft", "known_error": "On magnetic metals in our tests, it missed measured formation enthalpies by 0.08 eV per atom and volumes by 2% on average. Its competing phases and elements may have used any of our builds. Put on one zero, their energies agreed within 0.13 meV per atom in nine of ten, but about one magnetic run in fifty ended in another state."}, "notes": ["A learned potential took the relaxation's first steps, and DFT finished it. No distortion of lower symmetry was looked for, except any that an order of spins or orbitals brings, so the crystal may be unstable against one.", "The values with spin–orbit coupling rest on a further run, with no atom moved and the spins started along c. All the others leave it out.", "The hull is built from a list of measured and predicted phases of these elements, in the same method. Most of those were relaxed by a learned potential and then loosely by DFT, which in a few left the potential's cell as it was.", "In our tests the cohesive energies of 22 transition metals missed by 0.4 eV per atom on average, and a compound carries its elements' errors in proportion.", "The states at the Fermi level are averaged over about 0.1 eV.", "A label such as Ni1 counts that element's sites, in the structure's order.", "The formation energy is relative to ferromagnetic fcc Co (lower in r²SCAN than its usual form), ferromagnetic fcc Ni and fcc Pt.", "Our list of phases has no other structure of this formula, so none was compared.", "r²SCAN puts the magnetic metals Cr, Fe and Co too low in energy beside many of their compounds, so one that has been made can seem unstable, most of all where that element is among its competing phases. In our tests, the formation energies of CoSb, Co₂P, Zr₂Co, HfCo₂, FeGe, FeSi and Cr₃Si lay about 0.1 to 0.2 eV per atom above measured ones, but those of Pt's alloys with Cr or Fe (CrPt₃, FePt, FePt₃ and Fe₃Pt) lay about as far below.", "r²SCAN can give a metal moments that are too large, or that the real one lacks, and can choose the wrong order."], "values": {"formation_energy_eV_per_atom": -0.091, "energy_above_hull_meV_per_atom": 45, "cohesive_energy_eV_per_atom": 5.35, "band_gap_eV": 0.0, "states_at_fermi_level_per_eV_per_atom": 0.91, "unenhanced_sommerfeld_coefficient_mJ_per_K2_per_mol_of_atoms": 2.15, "density_g_per_cm3": 16.84, "volume_Å3_per_atom": 13.63, "magnetic_order": "ferromagnetic", "kind_of_order_is_decided_in_this_method": true, "net_moment_μB_per_formula_unit": 8.15, "formation_energy_with_spin_orbit_eV_per_atom": -0.084, "band_gap_with_spin_orbit_eV": 0.0, "states_at_fermi_level_with_spin_orbit_per_eV_per_atom": 0.96, "dimensions_of_bonding": 3, "is_polar": false, "nearest_neighbours_Å": {"Ni–Pt": 2.6, "Co–Pt": 2.65}, "neighbours": {"Co": "10 Pt at 2.65 to 2.74 Å and 2 Ni at 2.70 Å [cuboctahedron]", "Ni1": "9 Pt at 2.60 to 2.75 Å and 3 Ni (1 at 2.66, 1 at 2.69 and 1 at 2.73 Å) [cuboctahedron]", "Ni2": "8 Pt at 2.62 to 2.70 Å, 3 Ni (1 at 2.65, 1 at 2.66 and 1 at 2.73 Å) and 1 Co at 2.70 Å [cuboctahedron]", "Pt1": "2 Co at 2.67 Å, 6 Pt (2 at 2.67, 2 at 2.70 and 2 at 2.71 Å) and 4 Ni at 2.68 Å [cuboctahedron]", "Pt2 and Pt3": "5 Pt at 2.62 to 2.75 Å, 6 Ni at 2.60 to 2.75 Å and 1 Co at 2.67 to 2.71 Å [cuboctahedron]", "Pt4": "3 Ni (1 at 2.62, 1 at 2.68 and 1 at 2.70 Å), 2 Co at 2.65 and 2.74 Å and 7 Pt at 2.67 to 2.75 Å [cuboctahedron]"}, "lowest_mixture_of_other_formulas": [{"formula": "NiPt", "space_group": "P4/mmm", "share_of_atoms": 0.5, "formation_energy_eV_per_atom": -0.132, "structure_is_from": "the Materials Project"}, {"formula": "CoNi2Pt6", "space_group": "Fmmm", "share_of_atoms": 0.375, "formation_energy_eV_per_atom": -0.136, "structure_is_by_analogy": true}, {"formula": "CoPt2", "space_group": "I4/mmm", "share_of_atoms": 0.125, "formation_energy_eV_per_atom": -0.152, "structure_is_from": "Alexandria"}], "energy_above_that_mixture_meV_per_atom": 45}, "structure": {"cell": {"a": 4.676, "b": 5.344, "c": 7.074, "alpha": 78, "beta": 71.4, "gamma": 89.35}, "sites": [["Co", "1a", 0, 0, 0], ["Ni", "2i", 0.1684, 0.4157, 0.3351], ["Ni", "2i", 0.336, 0.8357, 0.6667], ["Pt", "1c", 0, 0.5, 0], ["Pt", "2i", 0.1659, 0.9165, 0.3405], ["Pt", "2i", 0.3232, 0.3342, 0.6631], ["Pt", "2i", 0.4931, 0.7506, 0.998]], "relaxed_in": "r²SCAN", "before_relaxation": {"source": "a calculated one from the Alexandria database", "space_group": "P-1", "cell": {"a": 4.707, "b": 5.388, "c": 7.129, "alpha": 78.16, "beta": 71.43, "gamma": 89.38}, "sites": [["Co", "1a", 0, 0, 0], ["Ni", "2i", 0.1688, 0.4163, 0.3355], ["Ni", "2i", 0.3342, 0.8344, 0.667], ["Pt", "1c", 0, 0.5, 0], ["Pt", "2i", 0.164, 0.9183, 0.3385], ["Pt", "2i", 0.3256, 0.3334, 0.6632], ["Pt", "2i", 0.4941, 0.7518, 0.9976]]}}, "run_times": {"relaxation_and_ground_state": ["The learned potential PET-OMat, first guess at the structure, which DFT may not use (12 atoms): 8 s on 4 vCPUs (AMD EPYC).", "r²SCAN single point (12 atoms, 72 k-points, spin-polarised): 21 s on 4 vCPUs (AMD EPYC).", "r²SCAN single point, 41 runs: from 7 s (12 atoms, 280 k-points, light settings) to 3.3 min (24 atoms, 160 k-points, spin-polarised, light settings) on 16 vCPUs, summing to 53 min.", "r²SCAN relaxation, 4 runs (spin-polarised): from 42 s (12 atoms, 240 k-points, 5 steps) to 3.4 min (24 atoms, 120 k-points, 6 steps) on 16 vCPUs, summing to 6.7 min.", "r²SCAN single point with band energies, 2 runs (12 atoms, 540 k-points, bands at 341 k-points, spin-polarised): 84 s each on 16 vCPUs (AMD EPYC).", "r²SCAN single point with density of states (12 atoms, 128 k-points, 1,024-point k-mesh for the density of states, spin-polarised): 36 s on 16 vCPUs (AMD EPYC).", "r²SCAN+SOC single point with density of states (12 atoms, 128 k-points, 1,024-point k-mesh for the density of states): 3.1 min on 16 vCPUs (AMD EPYC).", "Together these used 18 vCPU-hours."]}}